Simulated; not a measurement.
{"material": "amorphous Si₀.₈Al₀.₂O₁.₆₃N₀.₁₈ on 4H-SiC", "family": "amorphous insulators on GaN and silicon carbide", "design": {"channel": "4H-SiC", "host": "Si", "guest": "Al", "share": 0.2, "nitrogen": 0.1}, "what": "band alignment of amorphous Si₀.₈Al₀.₂O₁.₆₃N₀.₁₈ on 4H-SiC(0001)", "method": "The line-up is the mean of 10 stacks in r²SCAN, and the insulator's edges are the median of 6 vibrating cells in dielectric-dependent PBE0. All were quenched with the learned potential PET-MAD. The channel's edges are HSE06's, with spin–orbit coupling. The code is our DFT code, but for the channel's lattice and spin–orbit shift and the permittivity, which are VASP's. The interfaces are abrupt, with no interlayer. A stack has a gap if r²SCAN gives it over 0.3 eV at its one k-point. The others are averaged in, and the barriers are unsound if they are the majority. The optical permittivity is from r²SCAN in VASP.", "check_against_measurements": {"summary": "Barriers for holes were compared with 18 photoemission values from three groups, mostly of simple oxides on GaN. A change of insulator within one group's values was 0.63 eV off, against 1.03 eV for predicting no change, but among the metal oxides alone it was hardly better than predicting no change. Barriers for electrons failed the same check (1.6 eV off, no better than no change), and oxynitrides, the interface's own dipole and the other properties are unchecked.", "properties": {"barrier for holes": {"bar": "missed, with an error in a change of 0.63 eV, where 0.5 was allowed and predicting no change gives 1.03", "least_change_taken_as_resolved": "0.65 eV"}}, "failed": {"barrier for electrons": "an error in a change of 1.63 eV, against a bar of 0.50 and 1.60 for predicting no change"}}, "known_limit": "Against 12 measured cases on GaN and SiC, ten of this method's conduction edges were within about 0.8 eV, as often high as low. MgO's was about 3 eV too low, and that of an oxide of Al and Ti 1.5 eV too high. So a change in the barrier for electrons between insulators was no better than predicting none.", "caveats": ["By our own rule, a cell is partly crystallised if its cations' strongest Bragg peak is over half a perfect crystal's. Glassy ones have 0.15 to 0.4 of it, and some lie between.", "The hybrid's gaps of these glasses can miss those of real films by about 2 eV either way. Silica's is 9.9 eV against a measured 8.9 (Afanas'ev and Stesmans, 2000), and MgO's barriers on GaN are 2.3 eV for holes and 0.1 for electrons, against a measured 1.2 and 2.8 (Supardan and colleagues, 2019)."], "against_photoemission": "This very pair wasn't compared. In the check's SiO₂ on 4H-SiC, the insulator's conduction edge over the channel's valence edge is 0.13 eV above one group's measured value, and the barrier for holes is 0.88 eV above one group's measured value. Nitrogen moves the valence edge, and this design may miss by another amount.", "percent_of_stacks_with_a_gap": 90.0, "channel_gap_ev": 3.137, "values": {"electron_barrier_ev": 2.227, "hole_barrier_ev": 2.861, "insulator_gap_ev": 8.224, "density_g_cm3": 2.386, "optical_permittivity": 2.345}, "standard_errors_of_sampling": {"electron_barrier_ev": 0.222, "hole_barrier_ev": 0.296, "insulator_gap_ev": 0.168, "density_g_cm3": 0.049, "optical_permittivity": 0.035}, "partly_crystallised_but_counted_with_the_rest": {"stacks": "0 of 10", "cells_of_the_glass": "0 of 6"}, "definitions": "The barrier for holes is the channel's valence edge less the insulator's, and that for electrons is the insulator's conduction edge less the channel's. By our own rule, the glass's valence edge passes over one filled level for every 20 anions, which in oxides usually puts it 0.2 to 0.7 eV under the highest, and with nitrogen can put it further. Its conduction edge passes over up to as many empty levels that are spread over fewer than ten atoms.", "run_times": ["r²SCAN and HSE06 on the channel's crystal in our DFT code (8 atoms): 8 s on 16 vCPUs (Intel Xeon).", "melt, quench and vibrations of the glass with PET-MAD, 6 runs (118 atoms): 1,769 to 3,896 s each on 4 vCPUs (AMD EPYC).", "r²SCAN relaxation of the glass in our DFT code, 6 runs (118 atoms): 90 to 330 s each on 16 vCPUs (AMD EPYC, Intel Xeon).", "levels of the glass in our DFT code, once with HSE06 and twice with dielectric-dependent PBE0, 6 runs (118 atoms): 316 to 517 s each on 16 vCPUs (AMD EPYC, Intel Xeon).", "melt and quench of the insulator on the channel with PET-MAD, 10 runs (292 atoms): 755 to 5,074 s each on 16 vCPUs (AMD EPYC, Intel Xeon).", "r²SCAN relaxation of the stack in our DFT code, 10 runs (388 atoms): 154 to 394 s each on 16 vCPUs (AMD EPYC, Intel Xeon)."]}